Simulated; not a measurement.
{"formula": "Rb2CeW3O12", "space_group": "R-3m", "property": "orbital make-up of the electronic states", "method": {"name": "r²SCAN, with Löwdin's projections of the states", "program": "our DFT code", "known_error": "In our tests on 61 crystals, our DFT code and VASP agreed within 0.05 eV on a centre and 1 point on a share nine times in ten, but another choice of orbitals often changes a share by 10 to 60% of itself, and typically moves a centre by 0.1 eV, or by 0.3 for an early metal's d and 0.7 for a metal's p."}, "notes": ["Our DFT code projects the states on free atoms' orbitals, made orthogonal by Löwdin's method, and our own script averages over energy, so counts and shares are approximate.", "A shell's centre is the mean energy of the middle 80% of its filled states, over all its element's atoms, and its marks are the means around their 10% and 90% points. Its count includes its share of the bonds, so a formally empty shell has one too.", "What a shell has below the lowest energy that is counted, as in the 2s bands of N, O and F, is left out, so its count can be short.", "Energies are from the valence-band top, and states are counted down to −12 eV, or −17 for Rb 4p. A shell may have gaps between its marks, so its centre is a mean and needn't be a level. Weight in a distant band can pull a mark far out, and the centre too.", "The shares of the highest filled and the lowest empty state are means over any states that are degenerate with them. Those within 0.3 eV can differ, since a flatter band nearby can outweigh that state.", "The rest of the states lies in shells that aren't named, such as most elements' outer s, or in no orbital, as between the atoms. Most metals' empty p shells aren't projected on, so their neighbours' counts and shares take in part of that weight.", "The d shell of Ce is wide enough to take in part of the neighbours' states, so its weight in the filled states can be too high.", "These states are calculated without spin–orbit coupling, which would split Ce 4f, Rb 4p and W 5d.", "The remaining notes are on the crystal's structure and ground state.", "The gap in r²SCAN is typically 20 to 30% too narrow, by our tests.", "With spin–orbit coupling a gap in r²SCAN is usually too narrow, so it needn't be nearer the real one than the gap without."], "values": {"filled_shells": {"Rb 4p": {"electrons_per_atom": 6.0, "centre_eV": -9.38, "lower_mark_eV": -9.4, "upper_mark_eV": -9.3}, "Ce 5d": {"electrons_per_atom": 1.4, "centre_eV": -2.74, "lower_mark_eV": -4.8, "upper_mark_eV": -1.0}, "Ce 4f": {"electrons_per_atom": 0.9, "centre_eV": -1.25, "lower_mark_eV": -3.3, "upper_mark_eV": -0.4}, "W 5d": {"electrons_per_atom": 3.0, "centre_eV": -4.35, "lower_mark_eV": -6.3, "upper_mark_eV": -2.5}, "O 2p": {"electrons_per_atom": 4.8, "centre_eV": -2.37, "lower_mark_eV": -5.1, "upper_mark_eV": -0.6}}, "shares_within_0.3_eV_of_the_valence_band_top_percent": {"O 2p": 94, "Ce 4f": 2, "the rest": 3}, "shares_within_0.3_eV_of_the_conduction_band_bottom_percent": {"Ce 4f": 91, "W 5d": 6, "O 2p": 3}, "shares_of_the_highest_filled_state_percent": {"O 2p": 93, "Ce 4f": 3, "the rest": 4}, "shares_of_the_lowest_empty_state_percent": {"Ce 4f": 82, "W 5d": 16, "O 2p": 2}}, "structure": {"cell": {"a": 7.365, "c": 18.797}, "sites": [["Rb", "6c", 0, 0, 0.3716], ["Ce", "3a", 0, 0, 0], ["W", "9d", 0.5, 0, 0.5], ["O", "18h", 0.122, 0.878, 0.1779], ["O", "18h", 0.1445, 0.8555, 0.9325]], "relaxed_in": "r²SCAN", "starting_structure": "a calculated one from the Alexandria database"}, "ground_state": {"method": "r²SCAN", "program": "our DFT code", "energy_above_hull_meV_per_atom": 64, "magnetic_order": "none"}, "notes_on_the_results": {"notes": ["The highest energy at which Rb 4p holds most of the states is −9.29 eV, and the next band begins 2.30 eV above that."]}, "run_times": {"this_property": ["Our DFT code, r²SCAN single point with density of states (18 atoms, 4×4×4 k-mesh, 9×9×9 k-mesh for the density of states): 26 s on 16 vCPUs (Intel Xeon)."]}}